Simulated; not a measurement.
{"formula": "MnTiTe3", "space_group": "R-3", "property": "magnetic ground state among collinear orders", "method": {"name": "r²SCAN+rVV10", "program": "dft", "known_error": "On metals of V to Ni other than oxides and halides in our tests, it told rightly whether a magnet has a net moment or is an antiferromagnet in 82 of 96, made strong magnets' net moments 14% too large on average, and gave moments to 13 of 22 that have no magnetic order. Its competing phases and elements may have used any of our builds. Put on one zero, their energies agreed within 0.13 meV per atom in nine of ten, but about one magnetic run in fifty ended in another state."}, "notes": ["The moments are spins alone, and a site's is that within a sphere whose radius is about 0.4 of its atom's shortest bond.", "The values with spin–orbit coupling rest on a further run, with no atom moved and the spins started along c. All the others leave it out.", "Plain r²SCAN's moments in the antiferromagnetic metals that we tested were about right where the measured ones are large, but 1 to 2 μB too high where those are about 2 μB or less. Plain r²SCAN also gives moments, small or large, to many metals that have no magnetic order."], "caution": "Some of these results are doubtful; see the notes after them.", "values": {"magnetic_order": "antiferromagnetic", "kind_of_order_is_decided_in_this_method": true, "net_moment_μB_per_formula_unit": 0.0, "site_moments_μB": {"Mn": [4.21, -4.21], "Ti": [0.08, -0.08]}, "with_spin_orbit": {"sizes_of_spin_moments_μB": {"Mn": 4.21}}, "without_it_on_the_same_k_points": {"sizes_of_spin_moments_μB": {"Mn": 4.21}}, "list_of_orders": [{"order": "the ground state's order (spins opposed in all of the Mn–Mn pairs at 4.03 Å and all at 6.03 Å)", "energy_meV_per_magnetic_atom": -9.4}, {"order": "spins opposed in 2/3 of the Mn–Mn pairs at 4.03 Å and all at 6.03 Å", "energy_meV_per_magnetic_atom": -3.5}, {"order": "spins opposed in none of the Mn–Mn pairs at 4.03 Å and all at 6.03 Å", "energy_meV_per_magnetic_atom": -1.3}, {"order": "spins opposed in 1/3 of the Mn–Mn pairs at 4.03 Å and none at 6.03 Å", "energy_meV_per_magnetic_atom": -1.0}, {"order": "parallel spins (0.6 μB on Ti)", "energy_meV_per_magnetic_atom": 0}]}, "structure": {"cell": {"a": 6.951, "c": 18.878}, "sites": [["Mn", "6c", 0, 0, 0.1602], ["Ti", "6c", 0, 0, 0.3315], ["Te", "18f", 0.0088, 0.3333, 0.2508]], "relaxed_in": "r²SCAN+rVV10", "starting_structure": "a calculated one from the Alexandria database"}, "ground_state": {"method": "r²SCAN+rVV10", "program": "dft", "energy_above_hull_meV_per_atom": 66}, "notes_on_the_results": {"notes": ["By their coarse meshes of k-points, the list's energies can be several meV off.", "Spins are opposed in all of the Mn–Mn pairs at 4.02 Å. The spins form alternating (101) layers, 1.8 to 3.9 Å apart.", "This is the lowest state found from 16 collinear starts. The list's distances and energies, per Mn, are from rougher runs with fewer k-points, on the structure relaxed from parallel spins. With the two compared states relaxed and with the full k-points, this state lies 12.9 meV per Mn below parallel spins. The list leaves out further states, from +4.0 up.", "The Mn and Ti ions lie on a symmetry axis and, by a rough count from the net moment, may have their d level partly filled, and no run started from a Jahn–Teller distortion that alternates from ion to ion. So r²SCAN+rVV10 could have missed a gap that needs such a distortion, or an order of the orbitals or charges.", "The ground state's bands, in r²SCAN+rVV10, touch or overlap only slightly, and that functional can close a real gap.", "Spin–orbit coupling takes the ground state's density of states at the Fermi level from 0.09 to 0.28 per eV per atom."]}}